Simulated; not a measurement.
{"formula": "PrHo3S6", "space_group": "P2_1/m", "property": "self-trapping of a carrier as a small polaron", "of": {"carrier": "electron"}, "method": {"name": "r²SCAN supercell at one k-point, searched from several distortions in PBEsol, with the carrier's self-interaction avoided by taking its energy from an orbital of the distorted, neutral cell and its forces from a run with a twentieth of it", "program": "VASP 6.6.1, with our DFT code for the permittivities", "known_error": "In 34 cases in oxides and halides, of which only three were free holes, it agreed with measurement on whether a carrier traps itself."}, "notes": ["Only a few of the crystal's bonds and sites were distorted, so a trap elsewhere isn't ruled out.", "The remaining notes are on the crystal's structure and ground state.", "Pr and Ho are calculated as trivalent, with their 4f electrons held in the core, so those moments and levels are left out. Their PAW files are pslibrary's, regenerated with an added f projector that was set by agreement with VASP.", "The gap in r²SCAN is typically 20 to 30% too narrow, by our tests."], "values": {"trapping_energy_eV": 0.0}, "structure": {"cell": {"a": 11.043, "b": 3.979, "c": 11.321, "beta": 108.8}, "sites": [["Pr", "2e", 0.0497, 0.25, 0.1954], ["Ho", "2e", 0.1615, 0.25, 0.5871], ["Ho", "2e", 0.4421, 0.25, 0.3328], ["Ho", "2e", 0.6797, 0.25, 0.0019], ["S", "2e", 0.1195, 0.25, 0.9635], ["S", "2e", 0.3943, 0.25, 0.558], ["S", "2e", 0.4778, 0.25, 0.1115], ["S", "2e", 0.7332, 0.25, 0.7715], ["S", "2e", 0.8024, 0.25, 0.2514], ["S", "2e", 0.918, 0.25, 0.5928]], "relaxed_in": "r²SCAN", "starting_structure": "a calculated one from the Materials Project"}, "ground_state": {"method": "r²SCAN", "program": "our DFT code", "energy_above_hull_meV_per_atom": 0, "magnetic_order_without_4f_moments": "none"}, "notes_on_the_results": {"notes": ["The supercell has 60 atoms, and its images lie 11.0 Å apart. In that cell, at one mean-value k-point, away from Γ, VASP relaxed five starting distortions with PBEsol, in which none bound the electron, and then the likeliest of them with r²SCAN. In r²SCAN, at that k-point, the undistorted cell's lowest empty orbital is 47% on Ho, 39% on Pr and 14% on S, counting only what lies within spheres about the atoms, which would miss much of it if it is s-like.", "No self-trapped electron was found. From the likeliest starting structure it spread too far to count as localised in both functionals, even when the forces that it exerts on the atoms were artificially increased. So the trapping energy is given as 0. A large polaron, wider than the cell, isn't ruled out.", "A starting distortion around a single atom was calculated for Ho and Pr, and for no other element. The 4f shell of Ho and Pr is frozen, so the electron can't go into it here. If it does in the real crystal, it is trapped more deeply."]}, "run_times": {"this_property": ["Our DFT code, r²SCAN single point (20 atoms, 20 k-points): 22 s on 4 vCPUs (Intel Xeon).", "Our DFT code, r²SCAN DFPT Γ-point phonons, permittivity and Born charges with their ground state (20 atoms, 48 k-points, 336-point k-mesh for the field's response in a reduced basis): 14 min on 16 vCPUs (AMD EPYC)."]}}